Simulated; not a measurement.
{"formula": "Rb4PbO4", "space_group": "P-1", "property": "large polarons", "method": {"name": "r²SCAN, by Fröhlich's model and Feynman's solution of it, from the band masses, the Born charges and the vibrations at Γ", "program": "dft", "known_error": "In our tests on six simple semiconductors and halides, the electrons' coupling lay within 20% of the value that follows from measurements in five (listed by Devreese, arXiv:cond-mat/0004497) and was half of it in CuCl (whose measured phonon we took from memory), and holes, edges of d or f bands and compounds of Pb, Bi or Po weren't tested."}, "notes": ["Spin–orbit coupling is left out. Where an edge is made of the levels of Pb, other than s levels, it can change that carrier's mass severalfold, and the other values change with the mass.", "Masses are in electron masses, at the polar phonons' energy from each band edge, and α is the Fröhlich coupling. The model leaves out short-range forces, which can trap a carrier whatever its α.", "Here k is in the reciprocal vectors of the cell that is given.", "The remaining notes are on the crystal's structure and ground state.", "The gap in r²SCAN is typically 20 to 30% too narrow, by our tests."], "structure": {"cell": {"a": 6.861, "b": 6.887, "c": 10.253, "alpha": 71.52, "beta": 78.94, "gamma": 66.95}, "sites": [["Rb", "2i", 0.2168, 0.4636, 0.1191], ["Rb", "2i", 0.2407, 0.2627, 0.5303], ["Rb", "2i", 0.2513, 0.9164, 0.3333], ["Rb", "2i", 0.2774, 0.0077, 0.9407], ["Pb", "2i", 0.2789, 0.6544, 0.7466], ["O", "2i", 0.0319, 0.8008, 0.8794], ["O", "2i", 0.121, 0.6645, 0.5893], ["O", "2i", 0.4648, 0.3413, 0.8545], ["O", "2i", 0.4707, 0.8457, 0.6899]], "relaxed_in": "r²SCAN", "starting_structure": "a calculated one from the Materials Cloud three-dimensional crystals database, as copied in the data set Massive Atomic Diversity"}, "values": {"electron_frohlich_coupling": 3.22, "electron_polaron_binding_meV": 112, "electron_polaron_mass_m_e": 1.0, "hole_frohlich_coupling": null, "hole_polaron_binding_meV": null, "hole_polaron_mass_m_e": null, "mean_longitudinal_polar_phonon_meV": 33}, "ground_state": {"method": "r²SCAN", "program": "dft", "energy_above_hull_meV_per_atom": 0, "magnetic_order": "none"}, "notes_on_the_results": {"notes": ["ε∞ is 3.00 and ε₀ is 8.28, and 1/ε∞ − 1/ε₀, as a mean over directions, is 0.212. The longitudinal polar modes that screen most lie between 14 and 68 meV. One mean stands for them only roughly.", "Electrons, at Γ: the conductivity mass is 0.51, and α uses ⟨√m⟩² = 0.51. Summed over the polar modes, α is 3.22, and with a mean phonon of 33 meV the length √(ħ/2mω) is 14.9 Å. The polaron is bound by 112 meV, and its mass is 1.0.", "Holes, at the zone-boundary point k = (0.5, 0.5, 0): the conductivity mass is 3.7, and α uses ⟨√m⟩² = 3.9. Summed over the polar modes, α is 8.94, and with a mean phonon of 33 meV the length √(ħ/2mω) is 5.4 Å. The polaron is bound by 377 meV, and its mass is 310. The polaron's binding and mass are unsure, since so strongly coupled a carrier may well trap itself and hop, which a large polaron's model doesn't describe. None of these numbers for the holes counts as a value, since in r²SCAN another valley at Γ, or a flat stretch of the band, lies within 0.05 eV of their edge, and the model leaves that out."]}, "run_times": {"this_property": ["r²SCAN DFPT Γ-point phonons, permittivity and Born charges with their ground state (18 atoms, 40 k-points, further k-points of its own for the field's response): 83 s on 16 vCPUs (AMD EPYC).", "r²SCAN single point with band energies, 4 runs (18 atoms, 24 k-points): from 6 s (bands at 21 k-points) to 45 s (bands at 189 k-points) on 16 vCPUs, summing to 75 s.", "r²SCAN single point with band energies (18 atoms, 24 k-points, bands at 8 k-points): 12 s on 4 vCPUs (AMD EPYC).", "Together these used 43 vCPU-minutes."]}}